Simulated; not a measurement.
{"formula": "KHg(CN)2I", "space_group": "Cmcm", "property": "electric field gradients and quadrupole couplings", "method": {"name": "r²SCAN+rVV10", "program": "dft", "known_error": "These runs use's own PAW data, which differ from the ground state's."}, "notes": ["The gradients are for atoms at rest. Vzz is the tensor's principal value of largest size. A coupling is the size of eQVzz/h, for the isotope's tabulated quadrupole moment Q (Stone, IAEA, INDC(NDS)-0833, 2021).", "Spin–orbit coupling is left out, which can move the gradients at and beside Hg and I. In our tests it moved some heavy elements' by next to nothing, and Bi's in Bi₂Se₃ by over half.", "We haven't compared a gradient at Hg with measurement, so the known error doesn't cover it.", "The remaining notes are on the crystal's structure and ground state.", "The gap in r²SCAN+rVV10 is typically 20 to 30% too narrow, by our tests.", "With spin–orbit coupling a gap in r²SCAN+rVV10 is usually too narrow, so it needn't be nearer the real one than the gap without."], "caution": "Some of these results are doubtful; see the notes after them.", "values": {"sites": {"K": {"Vzz_1e21_V_per_m2": 1.41, "asymmetry": 0.92, "isotope": "39K", "quadrupole_coupling_size_MHz": 2.06, "highest_NQR_line_MHz": 1.17}, "Hg": {"Vzz_1e21_V_per_m2": -85.9, "asymmetry": 0.08, "Vzz_axis": "towards a neighbouring C", "isotope": "201Hg", "quadrupole_coupling_size_MHz": 804, "highest_NQR_line_MHz": 402}, "C": {"Vzz_1e21_V_per_m2": -5.19, "asymmetry": 0.04}, "N": {"Vzz_1e21_V_per_m2": -8.88, "asymmetry": 0.01, "isotope": "14N", "quadrupole_coupling_size_MHz": 4.39, "highest_NQR_line_MHz": 3.3}, "I": {"Vzz_1e21_V_per_m2": -10.9, "asymmetry": 0.51, "isotope": "127I", "quadrupole_coupling_size_MHz": 181, "highest_NQR_line_MHz": 51.8}}}, "structure": {"cell": {"a": 4.394, "b": 15.98, "c": 9.542}, "sites": [["K", "4c", 0, 0.2373, 0.25], ["Hg", "4a", 0, 0, 0], ["C", "8f", 0, 0.1231, 0.5563], ["N", "8f", 0, 0.1934, 0.5857], ["I", "4c", 0, 0.553, 0.25]], "relaxed_in": "r²SCAN+rVV10", "starting_structure": "a calculated one from the Materials Project"}, "ground_state": {"method": "r²SCAN+rVV10", "program": "dft", "energy_above_hull_meV_per_atom": 368, "magnetic_order": "none"}, "notes_on_the_results": {"notes": ["Among the atoms of Hg, Vzz lies along 2 different directions.", "Where the asymmetry is near 1, Vzz's sign and axis say little."]}, "run_times": {"this_property": ["r²SCAN+rVV10 single point with electric field gradients (14 atoms, 120 k-points): 32 s on 4 vCPUs (Intel Xeon)."]}}